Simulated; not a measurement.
{"formula": "Mg7(HPO4)4(PO4)2", "space_group": "P-1", "property": "spin–orbit splittings at the band edges", "method": {"name": "r²SCAN with spin–orbit coupling", "program": "dft", "known_error": "In our tests on 11 semiconductors with no atom heavier than tellurium, r²SCAN's split-off energies were typically 5% under the measured ones (in Carrier and Wei, arXiv:cond-mat/0403409), while its gaps are usually too narrow, and its spin splittings have had only one test against measurement (Sakano et al., arXiv:1205.3005)."}, "notes": ["The bands, and so the gap, were made self-consistent with spin–orbit coupling, with no atom moved.", "The crystal has an inversion, which with time reversal keeps every level twofold, so no band's spins are split.", "Coordinates of k are in the reciprocal axes of the conventional cell.", "The remaining notes are on the crystal's structure and ground state.", "The gap in r²SCAN is typically 20 to 30% too narrow, by our tests."], "values": {"r²SCAN_gap_without_the_coupling_eV": 6.06, "r²SCAN_gap_with_the_coupling_eV": 6.06, "valence_top_at": "zone-boundary point k = (0.5, 0, −0.5)", "conduction_bottom_at": "Γ", "valence_spin_splitting_meV": 0, "valence_spin_splitting_coefficient_α_eV_Å": 0, "conduction_spin_splitting_meV": 0, "conduction_spin_splitting_coefficient_α_eV_Å": 0}, "structure": {"cell": {"a": 6.425, "b": 7.84, "c": 9.431, "alpha": 104.58, "beta": 108.54, "gamma": 101.08}, "sites": [["Mg", "1a", 0, 0, 0], ["Mg", "2i", 0.0534, 0.7108, 0.5142], ["Mg", "2i", 0.2762, 0.8088, 0.2848], ["Mg", "2i", 0.3839, 0.4574, 0.1097], ["H", "2i", 0.1775, 0.875, 0.8064], ["H", "2i", 0.3657, 0.4192, 0.5621], ["P", "2i", 0.0891, 0.5815, 0.8281], ["P", "2i", 0.2276, 0.1465, 0.777], ["P", "2i", 0.4104, 0.2328, 0.372], ["O", "2i", 0.0193, 0.1762, 0.6622], ["O", "2i", 0.059, 0.5456, 0.6536], ["O", "2i", 0.1094, 0.7866, 0.9048], ["O", "2i", 0.1236, 0.5398, 0.1641], ["O", "2i", 0.2006, 0.9321, 0.7211], ["O", "2i", 0.2211, 0.1879, 0.9438], ["O", "2i", 0.2621, 0.05, 0.2408], ["O", "2i", 0.2672, 0.2976, 0.4753], ["O", "2i", 0.3073, 0.5382, 0.9144], ["O", "2i", 0.379, 0.7886, 0.5079], ["O", "2i", 0.4525, 0.2431, 0.7705], ["O", "2i", 0.4744, 0.385, 0.3078]], "relaxed_in": "r²SCAN", "starting_structure": "a measured one from the Crystallography Open Database"}, "ground_state": {"method": "r²SCAN", "program": "dft", "energy_above_hull_meV_per_atom": 0, "magnetic_order": "none"}, "notes_on_the_results": {"notes": ["Without the coupling, neither edge is a threefold level that lies clear of the other bands, so no split-off energy is given."]}, "run_times": {"this_property": ["r²SCAN+SOC single point with band energies (41 atoms, 36 k-points, with a search for the band edges over many further k-points): 49 s on 16 vCPUs (AMD EPYC)."]}}